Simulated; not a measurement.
{"formula": "K2MgHf2Te6", "space_group": "C2/m", "property": "Bader charges", "method": {"name": "r²SCAN+rVV10, with Bader's analysis of the density", "program": "our DFT code", "known_error": "In our tests on over 100 crystals, our DFT code's and VASP's mean charges of an element differed by 0.01 e in the median, and by about 0.3 e at most, in perchlorates, where our DFT code's match a calculation with all the electrons."}, "notes": ["A Bader charge is not an oxidation state: in a salt it's usually smaller, and in an alloy it also counts how the atoms share the space.", "Our own script averages the atoms' charges, and gives any maximum of the density on a bond between two like atoms of a non-metal or metalloid to those atoms.", "The values leave out spin–orbit coupling.", "The remaining notes are on the crystal's structure and ground state.", "Without spin–orbit coupling, a narrow gap in r²SCAN+rVV10 of a compound of Sb, Te, Hg or Tl can be too wide as well as too narrow.", "With spin–orbit coupling a gap in r²SCAN+rVV10 is usually too narrow, so it needn't be nearer the real one than the gap without."], "values": {"mean_charges_e": {"K": 0.8, "Mg": 1.65, "Hf": 1.9, "Te": -1.18}, "mean_basin_volumes_Å3": {"K": 22.9, "Mg": 6.7, "Hf": 15.0, "Te": 47.3}}, "structure": {"cell": {"a": 7.215, "b": 12.526, "c": 8.59, "beta": 106}, "sites": [["K", "4g", 0, 0.1635, 0], ["Mg", "2c", 0, 0, 0.5], ["Hf", "4h", 0, 0.3323, 0.5], ["Te", "4i", 0.2799, 0, 0.2996], ["Te", "8j", 0.2368, 0.1691, 0.7001]], "relaxed_in": "r²SCAN+rVV10", "starting_structure": "a calculated one from the Alexandria database"}, "ground_state": {"method": "r²SCAN+rVV10", "program": "our DFT code", "energy_above_hull_meV_per_atom": 3, "magnetic_order": "none"}, "run_times": {"this_property": ["Our DFT code, r²SCAN+rVV10 single point with Bader charges (11 atoms, 100 k-points): 27 s on 16 vCPUs (Intel Xeon)."]}}